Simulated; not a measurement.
{"formula": "TlPbNpCl6", "space_group": "P-31c", "property": "relaxed structure and formation energy", "method": {"name": "r²SCAN+rVV10", "program": "dft", "known_error": "On compounds of Pa to Cm in our tests, with or without rVV10, it missed over 50 measured formation enthalpies by 0.07 to 0.08 eV per atom and 147 volumes by 2.2% on average."}, "notes": ["A learned potential took the relaxation's first steps, and DFT finished it. No distortion of lower symmetry was looked for, except any that an order of spins or orbitals brings, so the crystal may be unstable against one.", "The values with spin–orbit coupling rest on a further run, with no atom moved and the spins started along c. All the others leave it out. With Pa to Cm we haven't tested the coupling's effect on the formation energy against measurement, and it can differ much between functionals and between programs.", "The hull is built from a list of measured and predicted phases of these elements, in the same method. Most of those were relaxed by a learned potential and then loosely by DFT, which in a few left the potential's cell as it was.", "In our tests the cohesive energies of Th to Cm missed by up to 1 eV per atom.", "Without spin–orbit coupling, which lowers free atoms of Tl, Pb, Bi and Po, the cohesive energy is too high.", "The formation energy is relative to hcp Tl, fcc Pb, α-Np and Cl₂ molecules.", "Our list of phases has no other structure of this formula, so none was compared.", "A partly filled 5f shell has several states in r²SCAN, and a calculation can end in one that is up to 0.1 eV per atom above the lowest, with another gap and another ranking of the magnetic orders.", "The moments on neptunium are the spins alone, without the orbital moment, which opposes the spin and is usually as large or larger. The real moments on neptunium, and their order, may be quite different, or they may vanish.", "Neptunium has no stable isotope, so this crystal is radioactive.", "With spin–orbit coupling a gap in r²SCAN+rVV10 is usually too narrow, so it needn't be nearer the real one than the gap without.", "r²SCAN+rVV10 can choose the wrong magnetic order, or give one to a crystal that really has none."], "caution": "Some of these results are doubtful; see the notes after them.", "structure": {"cell": {"a": 7.432, "c": 12.584}, "sites": [["Tl", "2b", 0, 0, 0], ["Pb", "2c", "1/3", "2/3", 0.25], ["Np", "2d", "2/3", "1/3", 0.25], ["Cl", "12i", 0.014, 0.3732, 0.6284]], "relaxed_in": "r²SCAN+rVV10", "before_relaxation": {"source": "a calculated one from the Alexandria database", "space_group": "P-31c", "cell": {"a": 7.468, "c": 13.424}, "sites": [["Tl", "2b", 0, 0, 0], ["Pb", "2c", "1/3", "2/3", 0.25], ["Np", "2d", "2/3", "1/3", 0.25], ["Cl", "12i", 0.0178, 0.3736, 0.6358]]}}, "values": {"formation_energy_eV_per_atom": -1.799, "energy_above_hull_meV_per_atom": 90, "cohesive_energy_eV_per_atom": 3.83, "band_gap_eV": 1.91, "gap_is_direct": false, "least_direct_gap_eV": 1.92, "density_g_per_cm3": 4.75, "volume_Å3_per_atom": 33.44, "magnetic_order": "ferromagnetic", "kind_of_order_is_decided_in_this_method": false, "net_moment_μB_per_formula_unit": 4.0, "formation_energy_with_spin_orbit_eV_per_atom": -1.716, "band_gap_with_spin_orbit_eV": 1.54, "dimensions_of_bonding": 3, "is_polar": false, "nearest_neighbours_Å": {"Np–Cl": 2.75, "Pb–Cl": 2.89, "Tl–Cl": 3.17}, "neighbours": {"Tl": "6 Cl at 3.17 Å [TlCl₆ octahedron, angles 84 to 96°]", "Pb": "6 Cl at 2.89 Å [PbCl₆ octahedron, angles 78 to 94°]", "Np": "6 Cl at 2.75 Å [NpCl₆ octahedron, angles 83 to 93°]", "Cl": "1 Np at 2.75 Å, 1 Pb at 2.89 Å and 1 Tl at 3.17 Å"}, "lowest_mixture_of_other_formulas": [{"formula": "TlPb2Cl5", "space_group": "P2_1/c", "share_of_atoms": 0.444, "formation_energy_eV_per_atom": -1.416, "structure_is_from": "the Materials Project"}, {"formula": "NpCl3", "space_group": "P6_3/m", "share_of_atoms": 0.333, "formation_energy_eV_per_atom": -2.533, "structure_is_from": "the Materials Project"}, {"formula": "Tl2NpCl5", "space_group": "Pnma", "share_of_atoms": 0.222, "formation_energy_eV_per_atom": -1.872, "structure_is_from": "Alexandria"}], "energy_above_that_mixture_meV_per_atom": 90}, "notes_on_the_results": {"notes": ["Through its 6 Cl, Tl shares corners with 6 Pb and 6 Np. Through its 6 Cl, Pb shares edges with 3 Np, and corners with 6 Tl. Through its 6 Cl, Np shares edges with 3 Pb, and corners with 6 Tl.", "The magnetic order is undecided, since the lowest states are too close to rank with confidence.", "A distortion to a lower symmetry strains the crystal by up to 0.8% and shifts atoms by up to 0.04 Å, which is averaged out in the structure that is given.", "Both edges of the gap belong to the majority spin. The least direct gap within one spin lies at M. r²SCAN puts the filled 5f levels of neptunium too high and the empty ones too low, so the real gap may be much wider than r²SCAN's, as it was by 1.5 to 2 eV in our tests of three dioxides."]}, "run_times": {"relaxation_and_ground_state": ["The learned potential PET-OMat, first guess at the structure, which DFT may not use (18 atoms): 9 s on 4 vCPUs (Intel Xeon).", "r²SCAN+rVV10 single point, 3 runs (18 atoms, 18 k-points, spin-polarised): from 82 s (light settings) to 3.0 min on 4 vCPUs (Intel Xeon), summing to 7.0 min.", "r²SCAN+rVV10 single point, 9 runs (spin-polarised): from 37 s (36 atoms, 9 k-points, light settings) to 17 min (18 atoms, 75 k-points) on 16 vCPUs (Intel Xeon), summing to 49 min.", "r²SCAN+rVV10 relaxation, 3 runs (18 atoms, spin-polarised): from 64 s (75 k-points, 2 steps) to 2.5 min (18 k-points, 10 steps) on 16 vCPUs (Intel Xeon), summing to 5.5 min.", "r²SCAN+rVV10 relaxation, 3 runs (36 atoms, spin-polarised): from 8.8 min (9 k-points, 7 steps) to 27 min (40 k-points, 2 steps) on 32 vCPUs, summing to 60 min.", "r²SCAN+rVV10 relaxation, with its SCF unconverged, 3 runs (36 atoms, spin-polarised): from 6.0 min (9 k-points) to 24 min (40 k-points) on 16 vCPUs (Intel Xeon), summing to 43 min.", "r²SCAN+rVV10 single point with band energies, 3 runs (18 atoms, spin-polarised): from 99 s (12 k-points, bands at 18 k-points) to 16 min (75 k-points, bands at 54 k-points) on 16 vCPUs (Intel Xeon), summing to 28 min.", "r²SCAN+rVV10+SOC single point with band energies, 2 runs (18 atoms, 12 k-points): 20 min (bands at 18 k-points) and 31 min (with a search for the band edges over many further k-points) on 16 vCPUs.", "Together these used 79 vCPU-hours."]}}